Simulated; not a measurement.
{"formula": "Cd2VCl6", "space_group": "R-3", "property": "Bader charges", "method": {"name": "r²SCAN+U+rVV10 (U = 1 eV on V), with Bader's analysis of the density", "program": "our DFT code", "known_error": "In our tests on over 100 crystals, our DFT code's and VASP's mean charges of an element differed by 0.01 e in the median, and by about 0.3 e at most, in perchlorates, where our DFT code's match a calculation with all the electrons."}, "notes": ["A Bader charge is not an oxidation state: in a salt it's usually smaller, and in an alloy it also counts how the atoms share the space.", "Our own script averages the atoms' charges, and gives any maximum of the density on a bond between two like atoms of a non-metal or metalloid to those atoms.", "The remaining notes are on the crystal's structure and ground state.", "In our tests on five chlorides and bromides, the gap in r²SCAN with a U was up to 1.5 eV too narrow.", "r²SCAN+U+rVV10 can choose the wrong magnetic order, or give one to a crystal that really has none."], "structure": {"cell": {"a": 6.434, "c": 17.852}, "sites": [["Cd", "6c", 0, 0, 0.1901], ["V", "3a", 0, 0, 0], ["Cl", "18f", 0.0215, 0.3192, 0.084]], "relaxed_in": "r²SCAN+U+rVV10 (U = 1 eV on V)", "starting_structure": "a calculated one from the Alexandria database"}, "values": {"mean_charges_e": {"Cd": 1.22, "V": 1.45, "Cl": -0.65}, "mean_basin_volumes_Å3": {"Cd": 16.3, "V": 11.2, "Cl": 28.2}}, "ground_state": {"method": "r²SCAN+U+rVV10", "program": "our DFT code", "energy_above_hull_meV_per_atom": 48, "magnetic_order": "antiferromagnetic"}, "run_times": {"this_property": ["Our DFT code, r²SCAN+U+rVV10 single point with Bader charges (18 atoms, 108 k-points, spin-polarised): 51 s on 16 vCPUs (Intel Xeon)."]}}